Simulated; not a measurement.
{"film": "amorphous In–Ta oxide (In:Ta = 5:1)", "defect": "an oxygen vacancy", "series": "Oxygen vacancies in amorphous In–Ta oxide (In:Ta = 5:1), from site to site", "method": "Plane-wave PAW DFT in our DFT code, at the one k-point (¼, ¼, ¼) and at the film's own fixed lattice. r²SCAN found the structures, with the middle of a smooth cutoff at 330 eV in the searches and then at 540 eV. HSE06, DD-PBE0 and HISS are single points at those structures, at 510 eV. DD-PBE0 has 1/ε∞ = 0.243 of exact exchange, by the film's calculated ε∞, and HISS is a double range-separated hybrid. An even number of electrons was relaxed without spin, and then tested for a lower magnetic state in r²SCAN, but in the hybrids' single points only at saddles with a narrow gap, and where Ta has about a fifth or more of r²SCAN's highest filled level. \"HSE06, relaxed\" is no single point, but has each structure converged again in HSE06. At each charge DFT relaxed starting structures about the site, and for a full shell that stayed there a learned potential proposed more. The lowest form at the site was taken, which needn't be the lowest in the cell. Where hops were searched, it then settled, step by step, into any lower minimum that it reaches with its electrons kept, either over less than 0.2 eV or, if that minimum is no hop away, by a way no higher than its lowest hop. Values are for the settled form unless they say otherwise. No search was made for single electrons on one or two Ta ions, which r²SCAN may not hold. A vacancy lies at that O site of the perfect film which is left over when all O are matched to those by the least movement, so it can move while trapped electrons stay on some of the same metals. An ionised one often settles at another site, and its main level then includes that move. Annealing, which wasn't done, would let an ionised one find lower sites and the glass close up further about it, and so raise its levels. Where no other start held two electrons, some moved metals or an O by 1 to 3 Å to make room for them, and how fast such a form arises is unknown. A formation energy has the Fermi level at the conduction edge, counts O from ½O₂ and H from ½H₂ at rest, and has Kumagai and Oba's correction for a charge's images. A level (q/q′) is the Fermi level at which those charges tie. Levels are counted from the same method's conduction edge in the perfect cell, with its atoms at rest, so a negative one is in the gap and a positive one in the band. That edge is at Γ, from a 2×2×2 mesh. Electrons that spread over more than a quarter of the atoms are the band's, and give no value. Atoms' shares and charges, lengths and harmonic wavenumbers are r²SCAN's. A free energy adds the ideal gas and three modes for each atom that comes or goes, and no other change in the film's vibrations or edges. To see whether the glass itself had relaxed, each full shell's form was undone, with any missing O put back in the best of up to 25 holes. A form one hop away wasn't, and may include such a gain. It's the end of one of the lowest few hops, and others may end lower. A metal counts as bonded to O and to H within 2.65 and 2.45 Å for In and 2.6 and 2.3 Å for Ta. A bond to O is broken or made if it passes that by 0.15 Å on both sides. Coordinates are in Å from the O, the vacant site, the H or the middle of two H.", "film's_making": "The film is modelled by 6 cubic and periodic cells of 160 atoms, with no surface and no hydrogen of their own. They're fully oxidised (In at +3, Ta at +5), so no cation dopes them, and they have no carriers. A learned potential cooled each from a melt, at 30 K/ps from 1,900 to 700 K, at no pressure. Its cations began mixed at random, and cells so small can't show whether they would separate. r²SCAN relaxed the cells to zero pressure, though a cube keeps a shear stress, mostly of 1 to 2 GPa, and aged them: it put a vacancy (neutral, and +2) or a proton at each O, or a hydride beside each metal atom, relaxed, undid that and relaxed again, and kept forms that were over 0.04 eV lower with no O–O or metal–metal bond. A wider search can still find lower ones. A sputtered or ALD film isn't made so, and its structure may differ.", "known_errors": "A random sample of defects was repeated, across some tens of amorphous oxides of In or Sn with various other cations. At the same structures, 34 r²SCAN levels differed in VASP by 0.03 eV, and 70 formation energies by 0.05 (root mean squares; 2 and 4% of the gap). From each method's conduction edge, 136 levels lay on average 0.53 eV higher in r²SCAN than in the RPA with G₀W₀'s edge, and 0.38 higher in HSE06 (20 and 14% of G₀W₀'s gap). DD-PBE0's and HISS's differed from the RPA's by 2 and 4% of it (root mean squares), though their gaps are 19 and 23% wider. None of those was a one-electron level, or that of a hydroxyl's own search. The following tests are of the same methods in amorphous In–Ga–Zn oxides, and not in this film. At 34 sites r²SCAN's search was repeated with twice the effort and another seed. Of their 60 forms, 49 kept their energy within 0.05 eV. Seven came out lower, by up to 0.4 eV (about 30% of r²SCAN's gap), and four higher, by up to 0.75. Forms in five compositions were relaxed again in cells eight times as large, in r²SCAN at the lower cutoff and with no new search. Some bare vacancies then gave their electrons to the band, and fell by 0.4 to 1.5 eV (30% of r²SCAN's gap or more), so the small cell can hold forms that a film wouldn't. They were all three neutral ones whose filled level lay within 0.3 eV of the conduction edge, three of 13 from there to 0.7, and seven of nine at +1 within 0.6, but none of 13 deeper forms. With electrons kept at the defect, 39 levels moved by 0.05 eV (root mean square; 4% of that gap), and 81 formation energies by 0.06, but 20 others, in which more than five atoms move over 0.5 Å, by 0.18 (15%). Where the ionised vacancy barely stays at its site, how far it settles depends on the search. ", "lab_check": "Nothing that this method gives for defects in this film has been checked against measurements. Against six measured amorphous oxides with Sn or Mg, HSE06's gaps were on average 31% too narrow, and HISS's and DD-PBE0's 12 and 15% off (root mean squares). What follows is of the same method in oxides of In, Ga and Zn alone. We found no measured thermodynamic level or formation energy of this defect in an amorphous film, so those and their trends with composition are unchecked. In crystalline ZnO, each method makes the vacancy deep, with no stable +1 charge, as is observed. Its filled level's depth there was 32% (1.0 eV) less than its absorption peak's energy in HSE06, which misses our bar of 0.8 eV, and 9 to 11% less in DD-PBE0 and HISS. With no bar set, 53 neutral vacancies' filled levels in amorphous InGaZnO₄ were compared with the mean optical depths of states in two sorts of transistor, which were put down to vacancies only by comparison with DFT. On average HSE06's were 17 and 31% too shallow, DD-PBE0's 36 and 13% too deep, and HISS's within 15%. HSE06's gap of amorphous InGaZnO₄ is 21% under measured ones, and DD-PBE0's and HISS's are 8 to 9% over.", "cell": {"atoms": "In50 Ta10 O100", "side_Å": 12.8, "film's_density_g/cm³": 7.25}, "site": "cell 2, site 88 (In3), an O that was chosen at random, apart from its cell's others, but its defect then led to a lower form of the cell, in which it needn't be a typical one", "that_O_in_the_perfect_film": {"its_metals_(and_how_many_O_each_has)": "In at 2.02 Å (5 O), In at 2.21 Å (6 O), In at 2.21 Å (5 O)", "Bader_charge_e": -1.25, "electron's_potential_energy_over_the_mean_at_O_eV": 0.79, "atoms_within_3.5_Å_xyz": "O 0.00 0.00 0.00; In 1.80 0.65 0.65; In -1.23 1.66 0.78; In -0.90 0.02 -2.02; O -2.70 0.31 0.07; O -1.37 -2.01 -1.48; O -1.01 2.09 -1.65; O 0.79 2.68 0.55; O 1.09 0.17 -2.78; O -0.31 -1.50 2.63; In -2.52 -1.73 0.42; O -0.98 1.15 2.78; O 2.45 -1.81 -1.20; In 0.55 -3.10 -1.08; O 2.67 -1.23 1.75"}, "cell's_gap_eV": {"r²SCAN": 1.78, "HSE06": 2.76, "DD-PBE0": 3.41, "HISS": 3.71, "HSE06, relaxed": 2.8}, "calculated_static_permittivity_in_the_correction": 18.8, "charges": [{"charge": "+2", "starting_structures": "28, of which 4 went to another place or bonding", "film's_change": {"furthest_move": "O by 0.68 Å", "move_over_0.5_Å": "4 O and 1 In", "bonds_broken": "3 In–O", "bonds_made": "1 In–O"}, "atoms_within_3.5_Å_xyz": "O 0.60 2.09 0.29; In 1.99 0.66 0.71; O -1.00 -1.69 -1.27; O -2.51 0.43 -0.02; In -1.45 1.93 0.90; In -0.94 0.01 -2.60; O -0.29 -1.38 2.47; O 1.18 0.16 -2.67; In -2.41 -1.65 0.37; O -0.78 2.09 -2.28; O -1.01 1.22 2.79; O 2.48 -1.82 -1.15; O 2.62 -1.17 1.71; In 0.60 -3.11 -1.06", "formation_energy_eV": {"r²SCAN": 2.73, "HSE06": 2.68, "DD-PBE0": 3.28, "HISS": 3.54, "HSE06, relaxed": 2.73}, "of_which_the_images'_correction_in_r²SCAN_eV": 0.27}, {"charge": "+1", "starting_structures": "5", "trapped_electrons": {"of_the_highest_filled_level": "In with 4 O has 37% (and gains 0.45 e)"}, "film's_change": {"furthest_move": "In by 0.53 Å", "move_over_0.5_Å": "1 In", "bonds_broken": "1 In–O", "bonds_made": "1 In–O"}, "trapped_electrons'_Kohn–Sham_level_eV": {"r²SCAN": -0.47, "HSE06": -0.88, "DD-PBE0": -1.5, "HISS": -1.35, "HSE06, relaxed": -0.87}, "formation_energy_eV": {"r²SCAN": 2.77, "HSE06": 2.7, "DD-PBE0": 3.01, "HISS": 3.36, "HSE06, relaxed": 2.72}, "of_which_the_images'_correction_in_r²SCAN_eV": 0.07}, {"charge": "0", "starting_structures": "35", "trapped_electrons": {"of_the_highest_filled_level": "In with 4 O has 35% (and gains 0.85 e), In with 5 O has 5% (and gains 0.13 e)", "closest_of_those_metals": "In–In at 3.09 Å, against 3.20 in the perfect film"}, "film's_change": {"furthest_move": "In by 0.51 Å", "move_over_0.5_Å": "1 In", "bonds_made": "2 In–O"}, "atoms_within_3.5_Å_xyz": "In 1.61 0.54 0.69; In -1.23 1.76 0.83; O -1.20 -1.81 -1.42; O -2.59 0.34 0.13; In -0.98 0.04 -2.53; O -0.97 1.99 -1.68; O 0.70 2.78 0.56; O -0.35 -1.49 2.54; O 1.13 0.16 -2.75; In -2.46 -1.71 0.41; O -1.00 1.15 2.82; In 0.57 -3.08 -1.07; O 2.50 -1.87 -1.23", "trapped_electrons'_Kohn–Sham_level_eV": {"r²SCAN": -0.3, "HSE06": -0.67, "DD-PBE0": -1.28, "HISS": -1.0, "HSE06, relaxed": -0.83}, "formation_energy_eV": {"r²SCAN": 2.83, "HSE06": 2.61, "DD-PBE0": 2.62, "HISS": 3.03, "HSE06, relaxed": 2.6}}], "level_(+2/0)_from_the_conduction_edge_eV": {"r²SCAN": 0.05, "HSE06": -0.03, "DD-PBE0": -0.33, "HISS": -0.26, "HSE06, relaxed": -0.06}, "stable_charge_at_the_conduction_edge,_before_any_hop": {"r²SCAN": "+2", "HSE06": "0", "DD-PBE0": "0", "HISS": "0", "HSE06, relaxed": "0"}, "those_methods_agree_on_it": false, "levels_with_every_charge_at_the_chosen_site_eV": {"(+2/+1)": {"r²SCAN": 0.03, "HSE06": 0.02, "DD-PBE0": -0.28, "HISS": -0.18, "HSE06, relaxed": -0.01}, "(+1/0)": {"r²SCAN": 0.06, "HSE06": -0.09, "DD-PBE0": -0.39, "HISS": -0.33, "HSE06, relaxed": -0.12}}, "correlation_energy_U_there,_the_second_electron's_level_less_the_first's_eV": {"r²SCAN": 0.03, "HSE06": -0.12, "DD-PBE0": -0.11, "HISS": -0.15, "HSE06, relaxed": -0.11}, "notes": ["Adding this defect and undoing it lowered the cell by 0.17 eV in r²SCAN, so the search began again from the lower cell, in which the chosen O may have moved, and all values are counted from that.", "At charge +1, in r²SCAN, the highest filled level lies over the conduction edge or within 0.6 eV of it, so in a larger cell the band may take its electrons."], "note_on_the_runs": "A run of rough relaxations has up to four, with the time of all and the steps of the longest.", "run_times": ["rough r²SCAN relaxations of a search, in our DFT code, 62 runs (159 to 160 atoms): 61 to 2,367 s each on 4 vCPUs (AMD EPYC, Intel Xeon).", "relaxations with a learned potential, and not DFT, 4 runs (159 atoms): 4 to 7 s each on one shared H100.", "r²SCAN relaxation and single point, in our DFT code, 5 runs (159 to 160 atoms): 281 to 818 s each on 8 vCPUs (AMD EPYC, Intel Xeon).", "single points in HSE06, DD-PBE0, HISS, with the search for lower states, in our DFT code, 4 runs (159 to 160 atoms): 51 to 130 s each on one H100.", "HSE06 relaxation and single point, in our DFT code, 4 runs (159 to 160 atoms): 26 to 51 s each on one H100.", "the molecule O₂ in each method, in our DFT code (2 atoms): 53 s on one H200.", "r²SCAN force constants by finite differences, in our DFT code (160 atoms): 560 s on 8 vCPUs (Intel Xeon).", "single points in r²SCAN, HSE06, DD-PBE0, HISS, with the search for lower states, in our DFT code (160 atoms): 148 s on one H100.", "single points in HSE06, with the search for lower states, in our DFT code (160 atoms): 47 s on one H100."]}